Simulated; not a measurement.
{"formula": "RbCr2RhO8", "space_group": "C2/m", "property": "spin–orbit splittings at the band edges", "method": {"name": "r²SCAN with spin–orbit coupling", "program": "dft", "known_error": "In our tests on 11 semiconductors with no atom heavier than tellurium, r²SCAN's split-off energies were typically 5% under the measured ones (in Carrier and Wei, arXiv:cond-mat/0403409), while its gaps are usually too narrow, and its spin splittings have had only one test against measurement (Sakano et al., arXiv:1205.3005)."}, "notes": ["The bands, and so the gap, were made self-consistent with spin–orbit coupling, with no atom moved.", "The crystal has an inversion, which with time reversal keeps every level twofold, so no band's spins are split.", "Coordinates of k are in the reciprocal axes of the conventional cell."], "caution": "The crystal's structure or ground state is in some doubt; see the notes after the results.", "structure": {"cell": {"a": 8.485, "b": 5.496, "c": 8.045, "beta": 96.75}, "sites": [["Rb", "2a", 0, 0, 0], ["Cr", "4i", 0.3805, 0, 0.693], ["Rh", "2c", 0, 0, 0.5], ["O", "4i", 0.2316, 0, 0.5429], ["O", "4i", 0.3235, 0, 0.8754], ["O", "8j", 0.0077, 0.2503, 0.3226]], "relaxed_in": "r²SCAN", "starting_structure": "a calculated one from the Open Quantum Materials Database"}, "values": {"r²SCAN_gap_without_the_coupling_eV": 0.95, "r²SCAN_gap_with_the_coupling_eV": 0.95, "valence_top_at": "near k = (0.39, 0.5, 0.44)", "conduction_bottom_at": "near k = (0.47, 0, 0.11)", "valence_spin_splitting_meV": 0, "valence_spin_splitting_coefficient_α_eV_Å": 0, "conduction_spin_splitting_meV": 0, "conduction_spin_splitting_coefficient_α_eV_Å": 0}, "ground_state": {"method": "r²SCAN", "program": "dft", "energy_above_hull_meV_per_atom": 0, "magnetic_order": "none"}, "notes_on_the_results": {"notes": ["Without the coupling, neither edge is a threefold level that lies clear of the other bands, so no split-off energy is given.", "The remaining notes are on the crystal's structure and ground state.", "The crystal's relaxation began in space group P-1 with 12 atoms in the primitive cell, and ended within 0.03 Å of the higher symmetry of space group C2/m.", "In our tests on compounds of Rh, Ir, Pd, Pt or Au with oxygen or a halogen, so narrow a gap in r²SCAN was typically 45 to 65% narrower than HSE06's, which may itself be too wide."]}, "run_times": {"this_property": ["r²SCAN+SOC single point with band energies (12 atoms, 90 k-points, with a search for the band edges over many further k-points): 14 s on 16 vCPUs (AMD EPYC)."]}}